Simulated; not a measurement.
{"series": "A molecule breaks one of its bonds on a bare surface (the surface: bare Nb(110))", "what_changes": "the etchant", "about": "These values are gathered from the members' own records, and the series may have further members that aren't given here. A pair of members is compared in the methods that have both. The methods disagree on it if two put it in opposite orders, each by more than any stated margin, and it's otherwise too close to tell if one is within that margin. Signs are counted likewise. A percentage is null where the mean size is within the margin. Agreement between methods doesn't show that they're right.", "quantities": [{"quantity": "the barrier from the lowest earlier minimum on the surface to the saddle, in eV", "methods_and_checks": ["Plane-wave PAW DFT on slabs in the DFT code, with no zero-point terms. A learned potential proposed the structures, r²SCAN+rVV10 converged them, and any other method is a single point on those. This sort of step hasn't been checked against measurements. Where 17 saddles from the same search were set against experiments, mostly for small molecules on silicon and metals, r²SCAN+rVV10's energy from the gas was off by 0.38 eV on average (70% of their mean size), and too low in 16. In a related check of 14 measured bonds of H, O, Cl and I atoms to metals, r²SCAN+rVV10 overbound by a mean 12% (28% in the four with a halogen), where RPBE erred by 5%. RPBE has no dispersion term, so can put a state that dispersion binds, as it does a large adsorbed molecule, far too high. The methods' agreement is therefore also counted without it."], "members": [{"member": "CCl₄", "note": "A path with no barrier was found."}, {"member": "CF₄", "note": "Its own record lists a doubt.", "r²SCAN+rVV10": 0.86, "rev-vdW-DF2": 0.84, "RPBE": 1.14}, {"member": "CHF₃", "note": "Its own record lists a doubt.", "r²SCAN+rVV10": 0.61, "rev-vdW-DF2": 0.62, "RPBE": 0.86}, {"member": "CH₃Cl", "note": "Its own record lists a doubt.", "r²SCAN+rVV10": 0.02, "rev-vdW-DF2": 0.05, "RPBE": 0.11}, {"member": "CH₃F", "r²SCAN+rVV10": 0.39, "rev-vdW-DF2": 0.4, "RPBE": 0.56}, {"member": "ClF₃", "note": "A path with no barrier was found."}, {"member": "HBr", "note": "A path with no barrier was found."}, {"member": "HCl", "note": "A path with no barrier was found."}, {"member": "HF", "note": "A path with no barrier was found."}, {"member": "NF₃", "note": "A path with no barrier was found."}, {"member": "SF₆", "note": "Its own record lists a doubt. Its path leads to 5 F (each on 3 Nb) + SF (on 3 Nb), in a form 1.22 eV above the lowest product found in r²SCAN+rVV10. The barrier to that one wasn't calculated.", "r²SCAN+rVV10": 0.03, "rev-vdW-DF2": -0.03, "RPBE": 0.13}, {"member": "XeF₂", "note": "A path with no barrier was found."}], "agreement": {"margin": 0.03, "all methods but RPBE": {"on_each_member's_sign": {"agree": 3, "disagree": 0, "too_close_to_tell": 2}, "on_each_pair's_order": {"agree": 9, "disagree": 0, "too_close_to_tell": 1}}, "all methods": {"on_each_member's_sign": {"agree": 3, "disagree": 0, "too_close_to_tell": 2}, "on_each_pair's_order": {"agree": 9, "disagree": 0, "too_close_to_tell": 1}}, "rev-vdW-DF2 against r²SCAN+rVV10": {"on_each_member's_sign": {"agree": 3, "disagree": 0, "too_close_to_tell": 2}, "on_each_pair's_order": {"agree": 9, "disagree": 0, "too_close_to_tell": 1}, "mean_difference": -0.006, "mean_absolute_difference_as_percent_of_the_mean_size": 6.8, "mean_absolute_difference_in_changes_between_members_as_percent_of_their_mean_size": 9.3}, "RPBE against r²SCAN+rVV10": {"on_each_member's_sign": {"agree": 3, "disagree": 0, "too_close_to_tell": 2}, "on_each_pair's_order": {"agree": 9, "disagree": 0, "too_close_to_tell": 1}, "mean_difference": 0.178, "mean_absolute_difference_as_percent_of_the_mean_size": 46.6, "mean_absolute_difference_in_changes_between_members_as_percent_of_their_mean_size": 23.5}}}, {"quantity": "the largest rise on the whole way from the reactants to the products, any desorption included, in eV", "methods_and_checks": ["Plane-wave PAW DFT on slabs in the DFT code, with no zero-point terms. A learned potential proposed the structures, r²SCAN+rVV10 converged them, and any other method is a single point on those. This sort of step hasn't been checked against measurements. Where 17 saddles from the same search were set against experiments, mostly for small molecules on silicon and metals, r²SCAN+rVV10's energy from the gas was off by 0.38 eV on average (70% of their mean size), and too low in 16. In a related check of 14 measured bonds of H, O, Cl and I atoms to metals, r²SCAN+rVV10 overbound by a mean 12% (28% in the four with a halogen), where RPBE erred by 5%. RPBE has no dispersion term, so can put a state that dispersion binds, as it does a large adsorbed molecule, far too high. The methods' agreement is therefore also counted without it."], "members": [{"member": "CCl₄", "note": "No saddle was found. Its own record lists a doubt.", "r²SCAN+rVV10": 0.0}, {"member": "CF₄", "note": "Its own record lists a doubt.", "r²SCAN+rVV10": 0.86, "rev-vdW-DF2": 0.84, "RPBE": 1.25}, {"member": "CHF₃", "note": "Its own record lists a doubt.", "r²SCAN+rVV10": 0.61, "rev-vdW-DF2": 0.62, "RPBE": 1.05}, {"member": "CH₃Cl", "note": "Its own record lists a doubt.", "r²SCAN+rVV10": 0.02, "rev-vdW-DF2": 0.05, "RPBE": 0.11}, {"member": "CH₃F", "r²SCAN+rVV10": 0.39, "rev-vdW-DF2": 0.4, "RPBE": 0.63}, {"member": "ClF₃", "note": "No saddle was found. Its own record lists a doubt.", "r²SCAN+rVV10": 0.0}, {"member": "HBr", "note": "No saddle was found.", "r²SCAN+rVV10": 0.0}, {"member": "HCl", "note": "No saddle was found.", "r²SCAN+rVV10": 0.0}, {"member": "HF", "note": "A path with no barrier was found. The rise from the adsorbed complex is unknown."}, {"member": "NF₃", "note": "No saddle was found. Its own record lists a doubt.", "r²SCAN+rVV10": 0.0}, {"member": "SF₆", "note": "Its own record lists a doubt. Its path leads to 5 F (each on 3 Nb) + SF (on 3 Nb), in a form 1.22 eV above the lowest product found in r²SCAN+rVV10. The barrier to that one wasn't calculated.", "r²SCAN+rVV10": 0.03, "rev-vdW-DF2": 0.0, "RPBE": 0.28}, {"member": "XeF₂", "note": "No saddle was found.", "r²SCAN+rVV10": 0.0}], "agreement": {"margin": 0.03, "all methods but RPBE": {"on_each_member's_sign": {"agree": 3, "disagree": 0, "too_close_to_tell": 2}, "on_each_pair's_order": {"agree": 9, "disagree": 0, "too_close_to_tell": 1}}, "all methods": {"on_each_member's_sign": {"agree": 3, "disagree": 0, "too_close_to_tell": 2}, "on_each_pair's_order": {"agree": 9, "disagree": 1}}, "rev-vdW-DF2 against r²SCAN+rVV10": {"on_each_member's_sign": {"agree": 3, "disagree": 0, "too_close_to_tell": 2}, "on_each_pair's_order": {"agree": 9, "disagree": 0, "too_close_to_tell": 1}, "mean_difference": 0.0, "mean_absolute_difference_as_percent_of_the_mean_size": 5.2, "mean_absolute_difference_in_changes_between_members_as_percent_of_their_mean_size": 6.6}, "RPBE against r²SCAN+rVV10": {"on_each_member's_sign": {"agree": 3, "disagree": 0, "too_close_to_tell": 2}, "on_each_pair's_order": {"agree": 9, "disagree": 0, "too_close_to_tell": 1}, "mean_difference": 0.282, "mean_absolute_difference_as_percent_of_the_mean_size": 73.8, "mean_absolute_difference_in_changes_between_members_as_percent_of_their_mean_size": 37.6}}}, {"quantity": "the saddle's energy from the gas, in eV", "methods_and_checks": ["Plane-wave PAW DFT on slabs in the DFT code, with no zero-point terms. A learned potential proposed the structures, r²SCAN+rVV10 converged them, and any other method is a single point on those. This sort of step hasn't been checked against measurements. Where 17 saddles from the same search were set against experiments, mostly for small molecules on silicon and metals, r²SCAN+rVV10's energy from the gas was off by 0.38 eV on average (70% of their mean size), and too low in 16. In a related check of 14 measured bonds of H, O, Cl and I atoms to metals, r²SCAN+rVV10 overbound by a mean 12% (28% in the four with a halogen), where RPBE erred by 5%. RPBE has no dispersion term, so can put a state that dispersion binds, as it does a large adsorbed molecule, far too high. The methods' agreement is therefore also counted without it."], "members": [{"member": "CCl₄", "note": "A path with no barrier was found."}, {"member": "CF₄", "note": "Its own record lists a doubt.", "r²SCAN+rVV10": 0.68, "rev-vdW-DF2": 0.72, "RPBE": 1.25}, {"member": "CHF₃", "note": "Its own record lists a doubt.", "r²SCAN+rVV10": 0.4, "rev-vdW-DF2": 0.5, "RPBE": 1.05}, {"member": "CH₃Cl", "note": "Its own record lists a doubt.", "r²SCAN+rVV10": -0.84, "rev-vdW-DF2": -0.68, "RPBE": 0.03}, {"member": "CH₃F", "r²SCAN+rVV10": -0.04, "rev-vdW-DF2": 0.09, "RPBE": 0.63}, {"member": "ClF₃", "note": "A path with no barrier was found."}, {"member": "HBr", "note": "A path with no barrier was found."}, {"member": "HCl", "note": "A path with no barrier was found."}, {"member": "HF", "note": "A path with no barrier was found."}, {"member": "NF₃", "note": "A path with no barrier was found."}, {"member": "SF₆", "note": "Its own record lists a doubt. Its path leads to 5 F (each on 3 Nb) + SF (on 3 Nb), in a form 1.22 eV above the lowest product found in r²SCAN+rVV10. The barrier to that one wasn't calculated.", "r²SCAN+rVV10": -0.2, "rev-vdW-DF2": -0.21, "RPBE": 0.28}, {"member": "XeF₂", "note": "A path with no barrier was found."}], "agreement": {"margin": 0.03, "all methods but RPBE": {"on_each_member's_sign": {"agree": 4, "disagree": 1}, "on_each_pair's_order": {"agree": 10, "disagree": 0}}, "all methods": {"on_each_member's_sign": {"agree": 2, "disagree": 2, "too_close_to_tell": 1}, "on_each_pair's_order": {"agree": 10, "disagree": 0}}, "rev-vdW-DF2 against r²SCAN+rVV10": {"on_each_member's_sign": {"agree": 4, "disagree": 1}, "on_each_pair's_order": {"agree": 10, "disagree": 0}, "mean_difference": 0.084, "mean_absolute_difference_as_percent_of_the_mean_size": 20.4, "mean_absolute_difference_in_changes_between_members_as_percent_of_their_mean_size": 11.8}, "RPBE against r²SCAN+rVV10": {"on_each_member's_sign": {"agree": 2, "disagree": 2, "too_close_to_tell": 1}, "on_each_pair's_order": {"agree": 10, "disagree": 0}, "mean_difference": 0.648, "mean_absolute_difference_as_percent_of_the_mean_size": 150.0, "mean_absolute_difference_in_changes_between_members_as_percent_of_their_mean_size": 24.2}}}, {"quantity": "the reaction energy, in eV", "methods_and_checks": ["Plane-wave PAW DFT on slabs in the DFT code, with no zero-point terms. A learned potential proposed the structures, r²SCAN+rVV10 converged them, and any other method is a single point on those. This sort of step hasn't been checked against measurements. Where 17 saddles from the same search were set against experiments, mostly for small molecules on silicon and metals, r²SCAN+rVV10's energy from the gas was off by 0.38 eV on average (70% of their mean size), and too low in 16. In a related check of 14 measured bonds of H, O, Cl and I atoms to metals, r²SCAN+rVV10 overbound by a mean 12% (28% in the four with a halogen), where RPBE erred by 5%. RPBE has no dispersion term, so can put a state that dispersion binds, as it does a large adsorbed molecule, far too high. The methods' agreement is therefore also counted without it. A member's note names its product. In a plain one just one of the gas's bonds has parted, no halogen has taken the site of one of the surface's anions, and no two of those have bonded. A product that has reacted further can lie far lower, and so doesn't compare with plain ones."], "members": [{"member": "CCl₄", "note": "Its own record lists a doubt. The value isn't for a plain product, since three of the gas's bonds have parted. Its path ends as CCl (on 4 Nb) + 3 Cl (each on 3 Nb). It's to the lowest product found, which is at another bond or site than the path. The path's own is -11.49 eV in r²SCAN+rVV10. The lowest product found with the same fragments as the path's end is CCl (on 4 Nb) + 2 Cl (each on 3 Nb) + Cl (on 4 Nb). DFT also met a lower product, in which more of the gas's bonds have parted, for a reaction energy of -14.80 eV in r²SCAN+rVV10. The lowest product found with just one bond parted gives -1.29 eV in r²SCAN+rVV10, but has a poor site or pose, and from a better one its fragments parted further as DFT relaxed them.", "r²SCAN+rVV10": -11.58, "rev-vdW-DF2": -10.45, "RPBE": -8.9}, {"member": "CF₄", "note": "Its own record lists a doubt. Its path ends as CF (on 3 Nb) + 3 F (each on 3 Nb). That has reacted further, for -7.55 eV in r²SCAN+rVV10, and the value is to the lowest product found that hasn't. The lowest product found with no other bond of the gas parted is CF₃ (on 3 Nb) + F (on 3 Nb).", "r²SCAN+rVV10": -3.02, "rev-vdW-DF2": -2.62, "RPBE": -1.71}, {"member": "CHF₃", "note": "Its own record lists a doubt. Its path ends as CHF (on 4 Nb) + 2 F (each on 3 Nb). That has reacted further, for -5.40 eV in r²SCAN+rVV10, and the value is to the lowest product found that hasn't. The lowest product found with no other bond of the gas parted is CHF₂ (on 3 Nb) + F (on 3 Nb).", "r²SCAN+rVV10": -2.95, "rev-vdW-DF2": -2.49, "RPBE": -1.58}, {"member": "CH₃Cl", "note": "Its own record lists a doubt. Its path ends as CH₃ (on 3 Nb) + Cl (on 3 Nb).", "r²SCAN+rVV10": -4.19, "rev-vdW-DF2": -3.68, "RPBE": -2.77}, {"member": "CH₃F", "note": "Its path ends as CH₃ (on 3 Nb) + F (on 3 Nb). It's to the lowest product found, which is at another bond or site than the path. The path's own is -3.86 eV in r²SCAN+rVV10. The lowest product found with no other bond of the gas parted is another form of CH₃ (on 3 Nb) + F (on 3 Nb).", "r²SCAN+rVV10": -3.91, "rev-vdW-DF2": -3.4, "RPBE": -2.59}, {"member": "ClF₃", "note": "Its own record lists a doubt. The value isn't for a plain product, since three of the gas's bonds have parted. A separate search gave no usable product with just one of the gas's bonds parted. Its path ends as Cl (on 3 Nb) + 3 F (each on 3 Nb). It's to the lowest product found, which is at another bond or site than the path. The path's own is -16.20 eV in r²SCAN+rVV10. The lowest product found with the same fragments as the path's end is another form of Cl (on 3 Nb) + 3 F (each on 3 Nb).", "r²SCAN+rVV10": -16.73, "rev-vdW-DF2": -15.17, "RPBE": -13.83}, {"member": "HBr", "note": "Its path ends as Br (on 4 Nb) + H (on 3 Nb).", "r²SCAN+rVV10": -4.07, "rev-vdW-DF2": -3.63, "RPBE": -3.01}, {"member": "HCl", "note": "Its path ends as Cl (on 3 Nb) + H (on 3 Nb). It's to the lowest product found, which is at another bond or site than the path. The path's own is -3.80 eV in r²SCAN+rVV10. The lowest product found is another form of Cl (on 3 Nb) + H (on 3 Nb).", "r²SCAN+rVV10": -3.89, "rev-vdW-DF2": -3.47, "RPBE": -2.86}, {"member": "HF", "note": "Its own record lists a doubt. Its path ends as F (on 3 Nb) + H (on 3 Nb). It's to the lowest product found, which is at another bond or site than the path. The path's own is -2.79 eV in r²SCAN+rVV10. The lowest product found is another form of F (on 3 Nb) + H (on 3 Nb).", "r²SCAN+rVV10": -3.3, "rev-vdW-DF2": -2.87, "RPBE": -2.38}, {"member": "NF₃", "note": "Its own record lists a doubt. The value isn't for a plain product, since three of the gas's bonds have parted. A separate search gave no usable product with just one of the gas's bonds parted. Its path ends as 3 F (each on 3 Nb) + N (on 3 Nb). It's to the lowest product found, which is at another bond or site than the path. The path's own is -15.52 eV in r²SCAN+rVV10. The lowest product also has Nb51–Nb62 parted, which its energy includes. The lowest product found with the same fragments as the path's end is 3 F (each on 3 Nb) + N (on 5 Nb).", "r²SCAN+rVV10": -16.47, "rev-vdW-DF2": -15.09, "RPBE": -13.59}, {"member": "SF₆", "note": "Its own record lists a doubt. The value isn't for a plain product, since five of the gas's bonds have parted. A separate search gave no usable product with just one of the gas's bonds parted. Its path ends as 5 F (each on 3 Nb) + SF (on 3 Nb). It's to the lowest product found, which is at another bond or site than the path. The path's own is -16.06 eV in r²SCAN+rVV10. The lowest product found with the same fragments as the path's end is 5 F (each on 3 Nb) + SF (on 4 Nb).", "r²SCAN+rVV10": -17.28, "rev-vdW-DF2": -16.1, "RPBE": -14.66}, {"member": "XeF₂", "note": "Its path ends as F (on 3 Nb) + XeF (on 3 Nb). It's to the lowest product found, which is at another bond or site than the path. The path's own is -4.80 eV in r²SCAN+rVV10. The lowest product found with no other bond of the gas parted is another form of F (on 3 Nb) + XeF (on 3 Nb). At another site the product's fragments didn't hold, but parted further as DFT relaxed them, for a reaction energy of -8.83 eV in r²SCAN+rVV10.", "r²SCAN+rVV10": -4.86, "rev-vdW-DF2": -4.32, "RPBE": -3.56}], "agreement": {"margin": 0.03, "all methods but RPBE": {"on_each_member's_sign": {"agree": 12, "disagree": 0}, "on_each_pair's_order": {"agree": 65, "disagree": 0, "too_close_to_tell": 1}}, "all methods": {"on_each_member's_sign": {"agree": 12, "disagree": 0}, "on_each_pair's_order": {"agree": 63, "disagree": 2, "too_close_to_tell": 1}}, "rev-vdW-DF2 against r²SCAN+rVV10": {"on_each_member's_sign": {"agree": 12, "disagree": 0}, "on_each_pair's_order": {"agree": 65, "disagree": 0, "too_close_to_tell": 1}, "mean_difference": 0.747, "mean_absolute_difference_as_percent_of_the_mean_size": 9.7, "mean_absolute_difference_in_changes_between_members_as_percent_of_their_mean_size": 7.3}, "RPBE against r²SCAN+rVV10": {"on_each_member's_sign": {"agree": 12, "disagree": 0}, "on_each_pair's_order": {"agree": 63, "disagree": 2, "too_close_to_tell": 1}, "mean_difference": 1.73, "mean_absolute_difference_as_percent_of_the_mean_size": 22.6, "mean_absolute_difference_in_changes_between_members_as_percent_of_their_mean_size": 13.7}}}, {"quantity": "the adsorption energy, in eV", "methods_and_checks": ["Plane-wave PAW DFT on slabs in the DFT code, with no zero-point terms. A learned potential proposed the structures, r²SCAN+rVV10 converged them, and any other method is a single point on those. This sort of step hasn't been checked against measurements. Where 17 saddles from the same search were set against experiments, mostly for small molecules on silicon and metals, r²SCAN+rVV10's energy from the gas was off by 0.38 eV on average (70% of their mean size), and too low in 16. In a related check of 14 measured bonds of H, O, Cl and I atoms to metals, r²SCAN+rVV10 overbound by a mean 12% (28% in the four with a halogen), where RPBE erred by 5%. RPBE has no dispersion term, so can put a state that dispersion binds, as it does a large adsorbed molecule, far too high. The methods' agreement is therefore also counted without it."], "members": [{"member": "CF₄", "note": "Its own record lists a doubt.", "r²SCAN+rVV10": -0.18, "rev-vdW-DF2": -0.12, "RPBE": 0.1}, {"member": "CHF₃", "note": "Its own record lists a doubt.", "r²SCAN+rVV10": -0.21, "rev-vdW-DF2": -0.12, "RPBE": 0.19}, {"member": "CH₃Cl", "note": "Its own record lists a doubt.", "r²SCAN+rVV10": -0.86, "rev-vdW-DF2": -0.72, "RPBE": -0.08}, {"member": "CH₃F", "r²SCAN+rVV10": -0.43, "rev-vdW-DF2": -0.31, "RPBE": 0.08}, {"member": "HF", "note": "Its own record lists a doubt.", "r²SCAN+rVV10": -0.42, "rev-vdW-DF2": -0.32, "RPBE": -0.06}, {"member": "NF₃", "note": "Its own record lists a doubt.", "r²SCAN+rVV10": -0.34, "rev-vdW-DF2": -0.25, "RPBE": 0.24}, {"member": "SF₆", "note": "Its own record lists a doubt.", "r²SCAN+rVV10": -0.23, "rev-vdW-DF2": -0.18, "RPBE": 0.16}], "agreement": {"margin": 0.03, "all methods but RPBE": {"on_each_member's_sign": {"agree": 7, "disagree": 0}, "on_each_pair's_order": {"agree": 18, "disagree": 0, "too_close_to_tell": 3}}, "all methods": {"on_each_member's_sign": {"agree": 2, "disagree": 5}, "on_each_pair's_order": {"agree": 12, "disagree": 4, "too_close_to_tell": 5}}, "rev-vdW-DF2 against r²SCAN+rVV10": {"on_each_member's_sign": {"agree": 7, "disagree": 0}, "on_each_pair's_order": {"agree": 18, "disagree": 0, "too_close_to_tell": 3}, "mean_difference": 0.0929, "mean_absolute_difference_as_percent_of_the_mean_size": 24.3, "mean_absolute_difference_in_changes_between_members_as_percent_of_their_mean_size": 15.0}, "RPBE against r²SCAN+rVV10": {"on_each_member's_sign": {"agree": 2, "disagree": 5}, "on_each_pair's_order": {"agree": 12, "disagree": 4, "too_close_to_tell": 5}, "mean_difference": 0.471, "mean_absolute_difference_as_percent_of_the_mean_size": 123.6, "mean_absolute_difference_in_changes_between_members_as_percent_of_their_mean_size": 77.2}}}]}